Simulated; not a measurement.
{"title": "A matched pair for the selective deposition of HfO₂: HfCl₄, with EtOH as the inhibitor, on Cu(111) and on Ta₂O₅", "precursor": "HfCl₄ [hafnium tetrachloride]", "inhibitor": "EtOH [ethanol]", "co-reactant": "H₂O [water]", "series": ["Selective deposition: HfCl₄ [hafnium tetrachloride], after each inhibitor, on two surfaces. The first is bare Cu(111), and the second is amorphous Ta₂O₅ with 4.7 OH per nm²", "Selective deposition: HfCl₄ [hafnium tetrachloride], after EtOH [ethanol], on two surfaces. The first is bare Cu(111), and the second is each member in turn"], "method": "Plane-wave PAW DFT, on periodic slabs. Learned potentials quenched any glass and proposed the poses and paths, and r²SCAN+rVV10 refined the lowest, so it gives the structures, bond lengths and charges. The other functionals' energies are single points on those structures, with hybrids only where the slab has a gap. A lower pose or path may exist, and only a few sorts of first reaction were searched. On a layer those were up to three sorts at what is left of the surface, and one attack on the inhibitor.", "known_errors": "Such calculations failed our test of whether they predict a measured selectivity. A kinetic rule, which we fixed beforehand, turned their energies into a call of growth on one surface, on the other, or with no selectivity. It was right for 22 of 50 published cases (44%), where always saying “no selectivity” is right for 25. Of the 25 selective cases it got 6 and had 3 backwards, and it called 9 of the other 25 selective. Where all the functionals agreed it was right for 19 of 38. On 24 further cases it got 11, as does that same guess. This tests the slabs, the energies and that rule together, and says nothing of any one energy's accuracy. The simpler comparisons of rates that are given here weren't tested themselves, and neither they nor the methods' agreement should be read as a forecast of whether or where a film grows. Each surface is one small, ideal patch, which is taken to stay as it is. A rate is that of the most reactive site that was found, however scarce, so a face with few such sites can seem as reactive as one with many. Steps, grain boundaries, dirt, later reactions, the precursor's decomposition in the gas and the growth of nuclei are left out, so a ratio of first steps' rates isn't a film's selectivity. This method's transition states missed our check against measurements: r²SCAN+rVV10 put 18 of 19, mostly of small molecules on silicon and metals, lower against the gas than experiments do, and was off by 0.38 eV on average (76% of their mean size, or 3.7 decades in a rate at 250 °C), and rev-vdW-DF2 by 0.30 eV (59%). A second check judged r²SCAN+rVV10's mean errors by pass marks that we fixed beforehand. Its measurements are mostly of small molecules, and its desorptions mostly of weakly bound ones, near 200 K. The 55 free-energy barriers to desorption from metals were 22% off, mostly too high, which passes, but is no better than guessing one value for all (rev-vdW-DF2 was 30% off, mostly too low, and misses). Without Au and Ag r²SCAN+rVV10's error is 32%, which would miss. The 31 on bare oxides and graphite were 18% off, which passes (rev-vdW-DF2 was 29% off, and misses). The 20 prefactors of desorption were 1.5 decades off, mostly too high, which only just passes, but is no better than guessing one value for all. The 16 free-energy barriers to a first reaction on metals were 26% off, mostly too low, which misses (rev-vdW-DF2 was 26% off, mostly too low, and misses). The 14 free-energy barriers to a layer's decomposition on metals were 51% off, mostly too high, which misses, and is no better than guessing one value for all (rev-vdW-DF2 was 50% off, and misses). The worst was four times too high, in a perfect layer that left its fragments no free site, and 3 more layers gave no value. The 10 chances that a precursor reacts at a collision were 4.2 decades off, too high in 8, which misses, and is no better than guessing one value for all (rev-vdW-DF2 was 4.0 decades off, too high in 8, and misses). About half of those references are our estimates from the dose that saturates a face, whereas the calculation is for its best site. The 12 chances that H₂ or CH₄ reacts at a collision with a metal were 1.6 decades off, too high in 12, which passes (rev-vdW-DF2 was 1.0 decades off, too high in 10, and passes). The 43 full layers' densities were 27% off, which misses. On metals the outcome was right for 42 of 43 molecules that react on heating, and 18 of 27 that leave whole, which misses. Another 5 of its slowest cases hadn't ended. No rate was checked for a precursor of Mo, Ru or Hf, on a native oxide, or for any precursor on a layer. The Ta₂O₅ slab isn't in its lowest form. The values here count from the slab as it was prepared, unless they say otherwise.", "definitions": "Energies are electronic ones, in eV, with no zero-point term. A binding energy, a top and a reaction energy count from the surface and the molecule apart, and are negative where they lie lower. A reaction's top is its highest saddle, or what stands in for one, and its products may lie higher still. Its barrier is that top above the whole molecule's bound state, as it's given. No barrier was searched between that state and the gas or a path's start, so the desorption barrier is taken as the binding's size. A reaction's values are those of the site where its path was followed, and its product may lie lower at another. A table of the fastest reaction's rates takes each method's own fastest at each temperature. But on a layer each reaction's way in from the gas was followed too, and gives the top where it's the harder step. A layer's loss counts from the intact layer, with any co-reactant apart. It's that of one of the better-held molecules, so a weaker one may go sooner, and the last ones later. A method that has no value for it is given r²SCAN+rVV10's in the fates. Those and the uptakes are a freshly dosed layer's, before any co-reactant. A star marks what is bound to the surface, and ·H a molecule or ligand that has taken up a hydrogen.", "rates": {"about": "Rates are by transition-state theory, from each named method's energies on r²SCAN+rVV10's structures, with a value for each temperature. The spread is the range of the methods' logarithms. rev-vdW-DF2 and optB88-vdW are close kin, so their agreement shows little. Gases are ideal, with their translation, rigid rotation, symmetry number and spin. Calculated vibrations are r²SCAN+rVV10's harmonic ones, of the whole molecule and of the surface's light atoms that it engages. A small imaginary one counts as real, and any under 50 cm⁻¹ is raised to that. Vibrations from the clean face are r²SCAN+rVV10's harmonic ones for the same sort of state without the inhibitor, so they leave out any entropy that crowding takes. Estimated vibrations come from a rule of ours, which turns a gas's rigid motions into soft vibrations and is fitted to calculated ones, so their prefactors are only typical ones. On 919 calculated states, most of them outside that fit, it misses the free energy's thermal part by 12% on average (about 13-fold in a rate at 280 °C), and by far more with bulky ligands, so it's shifted to match a like calculated state where there is one. Every site is taken to cover 0.2 nm², to match the calculated one, to ignore its neighbours and to trap each molecule that strikes it while it's empty. Desorption follows from that by detailed balance. “At once” marks a constant over kT/h, about 10¹³ s⁻¹, where this theory fails and no spread is given. A reaction's rate is how fast an unreacted site is converted for good, if that were its only reaction. A product can fall back until its by-product leaves, or until a further step uses it up, which is assumed to take a second. Only the time that a site spends unreacted is counted, so a rate can exceed that step's. A reaction with no barrier, whose product lies below the bound molecule, is taken straight from the gas, with no wait as that molecule, so its rate is an upper limit. A layer's group that leaves as a molecule counts as lost only once it's in the gas. An H atom that splits off an arriving molecule on a metal is assumed not to return. The rate includes the wait for a molecule, so it can't exceed the collisions, and methods that all reach that limit may still differ on the barrier. Tunnelling, other conformers and a weakly bound molecule's free gliding are left out, so the spread isn't the whole error. These are single steps on an ideal face, and not rates of growth.", "celsius": [150, 250, 350], "pressures_Pa": {"precursor": 10, "inhibitor": 100, "co-reactant": 100}}, "surfaces": {"Cu(111)": {"is": "bare Cu(111)", "work_function_eV": {"r²SCAN+rVV10": 4.93}}, "Ta₂O₅": {"is": "amorphous Ta₂O₅ with 4.7 OH per nm²", "note": "This is one patch of 1.3 nm² of one glass, whose sites differ from each other and from other patches'.", "slab's_band_edges_from_the_vacuum_eV": {"r²SCAN+rVV10": {"highest_filled": -6.63, "lowest_empty": -2.87}, "HSE06-D3(BJ)": {"highest_filled": -7.41, "lowest_empty": -2.54}}}}, "precursor_on_the_clean_surfaces": {"Cu(111)": {"cell": "0.88 nm², 64 atoms before the gas, 4×4 k-points and 510 eV", "whole_molecule": {"held_by": "4 bonds between its Hf and the face's Cu and 3 bonds between its Cl and the face's Cu", "shortest_distances_Å": {"its Hf to the face's Cu": 2.51, "its Cl to the face's Cu": 2.43}, "its_most_stretched_bond": "Hf–Cl, by 8%", "bader_charge_of_the_bound_molecule_e": -0.3, "binding_energy_eV": {"rev-vdW-DF2": -0.72, "optB88-vdW": -0.78}, "vibrations": "calculated", "desorption": {"log10_prefactor_per_second_at_250_C": 16.5, "log10_rate_constant_per_second": {"r²SCAN+rVV10": [3.0, 5.6, 7.4], "rev-vdW-DF2": [9.2, 10.6, 11.6], "optB88-vdW": [8.5, 10.1, 11.1], "spread": [6.2, 5.0, 4.2]}}}, "fastest_reaction_by_r²SCAN+rVV10_at_250_C": {"equation": "HfCl₄ → HfCl₃* + Cl*", "doubts": ["Some of these results are doubtful; see the notes after them."], "sort": "scission of its Hf–Cl bond", "lengths_at_its_top_Å": {"Hf–Cl, parting": 2.95}, "bader_charge_of_the_gas's_atoms_at_its_end_e": -0.21, "reaction_energy_eV": {"r²SCAN+rVV10": -1.19, "rev-vdW-DF2": -0.71, "optB88-vdW": -0.77, "spread": "0.48 eV (40%)"}, "vibrations": "calculated", "log10_prefactor_per_second_at_250_C": 12.8, "notes_on_the_results": {"doubts": ["By r²SCAN+rVV10 at 250 °C its product mostly falls back, so its rate rests on the assumed further step, and would be higher if that is quicker, as when its parts move apart on the metal or one of them desorbs."]}}}, "Ta₂O₅": {"cell": "1.27 nm², 102 atoms before the gas, 1×1 k-points and 540 eV", "whole_molecule": {"held_by": "2 bonds between its Hf and the face's O, 1 bond between its Cl and the face's Ta and 2 hydrogen bonds between its Cl and the face's H", "shortest_distances_Å": {"its Hf to the face's O": 2.13, "its Cl to the face's Ta": 2.62, "its Cl to the face's H": 2.24}, "its_most_stretched_bond": "Hf–Cl, by 11%", "bader_charge_of_the_bound_molecule_e": -0.06, "binding_energy_eV": {"r²SCAN+rVV10": -2.21, "rev-vdW-DF2": -1.84, "optB88-vdW": -2.1, "HSE06-D3(BJ)": -2.33, "ωB97M-V": -2.36, "spread": "0.52 eV (24%)"}, "vibrations": "calculated", "desorption": {"log10_prefactor_per_second_at_250_C": 17.9, "log10_rate_constant_per_second": {"r²SCAN+rVV10": [-7.1, -2.3, 0.9], "rev-vdW-DF2": [-2.7, 1.3, 3.9], "optB88-vdW": [-5.7, -1.2, 1.9], "HSE06-D3(BJ)": [-8.6, -3.5, -0.1], "ωB97M-V": [-8.9, -3.8, -0.3], "spread": [6.2, 5.1, 4.2]}}}, "fastest_reaction_by_r²SCAN+rVV10_at_250_C": {"equation": "O–H* + HfCl₄ → O–HfCl₃* + HCl", "sort": "exchange of its Cl with the face's O–H", "lengths_at_its_top_Å": {"O–H, parting": 1.37, "H–Cl, forming": 1.44, "Hf–O, forming": 2.04}, "reaction_energy_with_the_by_product_in_the_gas_eV": {"r²SCAN+rVV10": -1.47, "rev-vdW-DF2": -1.23, "optB88-vdW": -1.43, "HSE06-D3(BJ)": -1.6, "ωB97M-V": -1.63, "spread": "0.40 eV (27%)"}, "desorption_barrier_of_the_by_product_eV": {"r²SCAN+rVV10": 0.3, "rev-vdW-DF2": 0.3, "optB88-vdW": 0.33, "HSE06-D3(BJ)": 0.43, "ωB97M-V": 0.23, "spread": "0.20 eV (67%)"}, "vibrations": "calculated and estimated", "log10_prefactor_per_second_at_250_C": 13.5, "notes_on_the_results": {"doubts": ["A path with a saddle 0.28 eV lower was passed over, for its poorer product or its other stages."]}}, "other_reactions": [{"equation": "HfCl₄ → HfCl₃* + Cl*", "doubts": ["Some of these results are doubtful; see the notes after them."], "r²SCAN+rVV10": {"reaction_energy_eV": -2.2}, "notes_on_the_results": {"doubts": ["At 250 °C its product mostly falls back.", "Its top has no imaginary vibration among the atoms that were moved, so it's very flat, or needs more of the face to move."]}}]}}, "inhibitor_on_the_clean_surfaces": {"Cu(111)": {"cell": "0.88 nm², 64 atoms before the gas, 4×4 k-points and 540 eV", "whole_molecule": {"held_by": "1 bond between its O and the face's Cu", "shortest_distances_Å": {"its O to the face's Cu": 2.19}, "bader_charge_of_the_bound_molecule_e": 0.0, "binding_energy_eV": {"r²SCAN+rVV10": -0.65, "rev-vdW-DF2": -0.46, "optB88-vdW": -0.53, "spread": "0.19 eV (29%)"}, "vibrations": "calculated", "desorption": {"log10_prefactor_per_second_at_250_C": 15.9, "log10_rate_constant_per_second": {"r²SCAN+rVV10": [9.3, 10.6, 11.4], "rev-vdW-DF2": [11.5, 12.3, 12.9], "optB88-vdW": [10.6, 11.7, 12.3], "spread": [2.2, 1.7, 1.5]}}}, "fastest_reaction_by_r²SCAN+rVV10_at_250_C": {"equation": "EtOH → OEt* + H*, by O–H scission", "doubts": ["Some of these results are doubtful; see the notes after them."], "sort": "scission of its O–H bond", "lengths_at_its_top_Å": {"O–H, parting": 1.39}, "bader_charge_of_the_gas's_atoms_at_its_end_e": -0.89, "reaction_energy_eV": {"r²SCAN+rVV10": -0.92, "rev-vdW-DF2": -0.46, "optB88-vdW": -0.5, "spread": "0.46 eV (50%)"}, "vibrations": "calculated", "log10_prefactor_per_second_at_250_C": 12.9, "notes_on_the_results": {"doubts": ["By r²SCAN+rVV10 at 250 °C its H could return within a second, so its rate holds only if that H is carried off.", "Its reaction energy is that of a lower form of the product, to which no way was calculated."]}}, "other_reactions": [{"equation": "EtOH → C₂H₅O* + H*, by C–H scission", "doubts": ["Some of these results are doubtful; see the notes after them."], "r²SCAN+rVV10": {"reaction_energy_eV": 0.14}, "notes_on_the_results": {"doubts": ["Its reaction energy is that of a lower form of the product, to which no way was calculated."]}}]}, "Ta₂O₅": {"cell": "1.27 nm², 102 atoms before the gas, 1×1 k-points and 540 eV", "whole_molecule": {"held_by": "1 bond between its O and the face's Ta and 1 hydrogen bond between its H and the face's O", "shortest_distances_Å": {"its O to the face's Ta": 2.3, "its H to the face's O": 2.2}, "bader_charge_of_the_bound_molecule_e": 0.06, "binding_energy_eV": {"r²SCAN+rVV10": -1.2, "rev-vdW-DF2": -1.05, "HSE06-D3(BJ)": -1.15, "ωB97M-V": -1.25}, "vibrations": "calculated", "desorption": {"log10_prefactor_per_second_at_250_C": 17.1, "log10_rate_constant_per_second": {"r²SCAN+rVV10": [4.2, 6.7, 8.4], "rev-vdW-DF2": [6.0, 8.1, 9.6], "optB88-vdW": [3.8, 6.4, 8.1], "HSE06-D3(BJ)": [4.8, 7.2, 8.8], "ωB97M-V": [3.7, 6.2, 8.0], "spread": [2.3, 1.9, 1.6]}}}, "fastest_reaction_by_r²SCAN+rVV10_at_250_C": {"equation": "OH* + EtOH → OEt* + H₂O", "sort": "condensation of its O–H with the face's O–H group", "lengths_at_its_top_Å": {"O–H, parting": 1.18, "Ta–O, forming": 2.06}, "reaction_energy_with_the_by_product_in_the_gas_eV": {"r²SCAN+rVV10": -0.31, "rev-vdW-DF2": -0.3, "optB88-vdW": -0.37, "HSE06-D3(BJ)": -0.34, "ωB97M-V": -0.33, "spread": "0.07 eV (23%)"}, "desorption_barrier_of_the_by_product_eV": {"r²SCAN+rVV10": 0.76, "rev-vdW-DF2": 0.64, "optB88-vdW": 0.69, "HSE06-D3(BJ)": 0.63, "ωB97M-V": 0.73, "spread": "0.13 eV (17%)"}, "vibrations": "calculated", "log10_prefactor_per_second_at_250_C": 12.5}, "other_reactions": [{"equation": "EtOH → OEt* + H*, by O–H scission", "r²SCAN+rVV10": {"reaction_energy_eV": -1.06}, "notes_on_the_results": {"doubts": ["At 250 °C its product mostly falls back.", "A path with a saddle 0.19 eV lower was passed over, for its poorer product or its other stages."]}}]}}, "inhibitor_layers": {"Cu(111)": {"form": "a layer of C₂H₅O from EtOH, held by O–Cu bonds (EtOH → C₂H₅O* + ½ H₂)", "molecules_in_the_cell": 7, "molecules_per_nm2": 4.7, "height_Å": 4.3, "bonds_to_the_face": {"O–Cu": {"for_each_molecule": 3.0, "mean_Å": 2.03}}, "share_of_the_face_hidden_from_above": 0.85, "widest_opening_from_above_Å": 1.5, "widest_opening_with_one_missing_Å": 2.9, "energy_of_adding_the_first_eV": {"r²SCAN+rVV10": -0.61, "rev-vdW-DF2": -0.32, "optB88-vdW": -0.41, "spread": "0.29 eV (48%)"}, "loss_by_heat": {"equation": "C₂H₅O* → C₂H₄O + H*", "reaction_energy_with_the_by_product_in_the_gas_eV": {"r²SCAN+rVV10": 1.18, "rev-vdW-DF2": 0.93, "optB88-vdW": 1.08, "spread": "0.25 eV (21%)"}, "vibrations": "calculated", "log10_rate_per_molecule_per_second": {"r²SCAN+rVV10": [2.8, 4.9, 6.3], "rev-vdW-DF2": [3.7, 5.6, 6.9], "optB88-vdW": [3.3, 5.3, 6.6], "spread": [0.9, 0.7, 0.6]}}, "loss_by_H₂O": {"equation": "C₂H₅O* + H₂O → EtOH + OH*", "doubts": ["Some of these results are doubtful; see the notes after them."], "reaction_energy_with_the_by_product_in_the_gas_eV": {"r²SCAN+rVV10": 0.48, "rev-vdW-DF2": 0.4, "optB88-vdW": 0.47, "spread": "0.08 eV (17%)"}, "vibrations": "calculated", "log10_rate_per_molecule_per_second": {"r²SCAN+rVV10": [1.3, 2.4, 2.9], "rev-vdW-DF2": [2.3, 3.0, 3.1], "optB88-vdW": [1.5, 2.5, 3.1], "spread": [1.0, 0.6, 0.2]}, "notes_on_the_results": {"doubts": ["This is of H₂O's binding. The face has rearranged under the bound molecule, in that 2 of its Cu–O bonds parted. The binding includes that, and no barrier to it was searched for."]}}}, "Ta₂O₅": {"form": "a layer of C₂H₅O from EtOH, held by O–Ta bonds, in place of some of the face's OH (EtOH + OH* → C₂H₅O* + H₂O)", "molecules_in_the_cell": 6, "molecules_per_nm2": 4.7, "height_Å": 1.7, "bonds_to_the_face": {"O–Ta": {"for_each_molecule": 1.3, "mean_Å": 2.02}}, "share_of_the_face_hidden_from_above": 0.81, "widest_opening_from_above_Å": 2.3, "widest_opening_with_one_missing_Å": 3.1, "energy_of_adding_the_first_eV": {"r²SCAN+rVV10": -0.31, "rev-vdW-DF2": -0.31, "optB88-vdW": -0.37, "HSE06-D3(BJ)": -0.35, "ωB97M-V": -0.33, "spread": "0.06 eV (19%)"}, "loss_by_heat": {"equation": "C₂H₅O* → C₂H₄ + O* + H*", "doubts": ["Some of these results are doubtful; see the notes after them."], "reaction_energy_with_the_by_product_in_the_gas_eV": {"r²SCAN+rVV10": 1.8, "rev-vdW-DF2": 1.71, "optB88-vdW": 1.79, "HSE06-D3(BJ)": 1.88, "ωB97M-V": 1.78, "spread": "0.17 eV (9%)"}, "vibrations": "calculated", "log10_rate_per_molecule_per_second": {"r²SCAN+rVV10": [-9.9, -5.6, -2.7], "rev-vdW-DF2": [-8.9, -4.8, -2.0], "optB88-vdW": [-9.1, -4.9, -2.1], "HSE06-D3(BJ)": [-12.1, -7.4, -4.2], "ωB97M-V": [-13.4, -8.4, -5.0], "spread": [4.5, 3.6, 3.0]}, "notes_on_the_results": {"doubts": ["The layer is crowded, in that its weakest molecule gains 0.4 eV less than a lone one in r²SCAN+rVV10. Any one molecule's loss can relieve that, so a fast loss may only thin the layer."]}}, "loss_by_H₂O": {"equation": "C₂H₅O* + H₂O → EtOH + OH*", "doubts": ["Some of these results are doubtful; see the notes after them."], "reaction_energy_with_the_by_product_in_the_gas_eV": {"r²SCAN+rVV10": 0.33, "rev-vdW-DF2": 0.32, "optB88-vdW": 0.42, "HSE06-D3(BJ)": 0.38, "ωB97M-V": 0.37, "spread": "0.10 eV (30%)"}, "vibrations": "calculated", "log10_rate_per_molecule_per_second": {"r²SCAN+rVV10": [2.2, 2.2, 2.1], "rev-vdW-DF2": [1.5, 1.5, 1.6], "optB88-vdW": [1.7, 1.9, 1.9], "HSE06-D3(BJ)": [0.5, 0.8, 0.9], "ωB97M-V": [1.1, 1.2, 1.3], "spread": [1.7, 1.4, 1.2]}, "notes_on_the_results": {"doubts": ["The layer is crowded, in that its weakest molecule gains 0.4 eV less than a lone one in r²SCAN+rVV10. Any one molecule's loss can relieve that, so a fast loss may only thin the layer."]}}}}, "precursor_on_a_full_layer": {"Cu(111)": {"note": "These take the layer as given, though r²SCAN+rVV10 doesn't show it to stay at 150 or 250 or 350 °C.", "cell": "1.48 nm², with 164 atoms in the slab and its layer, 2×2 k-points and a cutoff of 540 eV", "whole_molecule": {"held_by": "no bond or hydrogen bond, going by distances", "shortest_distances_Å": {"its Hf to an inhibitor's H": 3.22}, "height_of_its_Hf_above_the_undisturbed_layer's_highest_heavy_atom_Å": 3.3, "bader_charge_of_the_bound_molecule_e": 0.0, "binding_energy_eV": {"r²SCAN+rVV10": -0.37, "rev-vdW-DF2": -0.31, "optB88-vdW": -0.48, "spread": "0.17 eV (46%)"}, "vibrations": "estimated", "desorption": {"log10_rate_constant_per_second": {"r²SCAN+rVV10": ["at once", "at once", "at once"], "rev-vdW-DF2": ["at once", "at once", "at once"], "optB88-vdW": [12.1, 12.9, "at once"]}}}}, "Ta₂O₅": {"cell": "1.27 nm², with 138 atoms in the slab and its layer, 1×1 k-points and a cutoff of 540 eV", "not_searched": ["The layer leaves no site for exchange of its Cl with the face's O–H.", "The clean face's reaction HfCl₄ → HfCl₃* + Cl* wasn't searched here."], "whole_molecule": {"held_by": "no bond or hydrogen bond, going by distances", "shortest_distances_Å": {"its Hf to an inhibitor's H": 3.34}, "height_of_its_Hf_above_the_undisturbed_layer's_highest_heavy_atom_Å": 1.5, "bader_charge_of_the_bound_molecule_e": 0.01, "binding_energy_eV": {"r²SCAN+rVV10": -0.44, "rev-vdW-DF2": -0.38, "optB88-vdW": -0.58, "HSE06-D3(BJ)": -0.57, "ωB97M-V": -0.49, "spread": "0.20 eV (45%)"}, "vibrations": "estimated", "desorption": {"log10_rate_constant_per_second": {"r²SCAN+rVV10": [12.6, "at once", "at once"], "rev-vdW-DF2": ["at once", "at once", "at once"], "optB88-vdW": [10.9, 12.0, 12.7], "HSE06-D3(BJ)": [11.1, 12.1, 12.8], "ωB97M-V": [11.9, 12.8, "at once"]}}}}}, "precursor_on_a_layer_with_one_molecule_missing": {"Cu(111)": {"note": "These take the layer as given, though r²SCAN+rVV10 doesn't show it to stay at 150 or 250 or 350 °C.", "cell": "1.48 nm², with 156 atoms in the slab and its layer, 2×2 k-points and a cutoff of 540 eV", "doubts": ["Some of these results are doubtful; see the notes after them."], "not_searched": ["No further reaction was searched, since in the learned potential the precursor reacts freely with the face itself."], "whole_molecule": {"held_by": "bonding of its Hf to an inhibitor's O, bonding of its Hf to the face's Cu and bonding of its Cl to the face's Cu", "shortest_distances_Å": {"its Cl to the face's Cu": 2.37, "its Hf to the face's Cu": 2.85, "its Hf to an inhibitor's O": 1.89}, "height_of_its_Hf_above_the_undisturbed_layer's_highest_heavy_atom_Å": -0.5, "bader_charge_of_the_bound_molecule_e": -0.17, "binding_energy_eV": {"r²SCAN+rVV10": -2.54, "rev-vdW-DF2": -2.11, "optB88-vdW": -2.31, "spread": "0.43 eV (17%)"}, "vibrations": "estimated", "desorption": {"log10_prefactor_per_second_at_250_C": 16.8, "log10_rate_constant_per_second": {"r²SCAN+rVV10": [-12.6, -7.0, -3.2], "rev-vdW-DF2": [-7.6, -2.9, 0.3], "optB88-vdW": [-9.9, -4.8, -1.3], "spread": [5.0, 4.1, 3.5]}}}, "fastest_reaction_by_r²SCAN+rVV10_at_250_C": {"equation": "HfCl₄ → HfCl₃* + Cl*", "doubts": ["Some of these results are doubtful; see the notes after them."], "sort": "scission of its Hf–Cl bond", "lengths_at_its_top_Å": {"Hf–Cl, parting": 3.41}, "reaction_energy_eV": {"r²SCAN+rVV10": -2.28, "rev-vdW-DF2": -1.78, "optB88-vdW": -1.95, "spread": "0.50 eV (22%)"}, "vibrations": "from the clean face and estimated", "log10_prefactor_per_second_at_250_C": 13.1, "notes_on_the_results": {"doubts": ["By r²SCAN+rVV10 at 250 °C its product mostly falls back, so its rate rests on the assumed further step, and would be higher if that is quicker, as when its parts move apart on the metal or one of them desorbs.", "The search moved inhibitors by up to 1.6 Å across the face, and the energies include that. No barrier to those moves was calculated, so the layer may block more than this shows."]}}, "notes_on_the_results": {"doubts": ["The search moved inhibitors by up to 1.5 Å across the face, and the energies include that. No barrier to those moves was calculated, so the layer may block more than this shows.", "Other bonds changed too, or an inhibitor was pushed up, and the energies include that."]}}, "Ta₂O₅": {"cell": "1.27 nm², with 132 atoms in the slab and its layer, 1×1 k-points and a cutoff of 540 eV", "not_searched": ["The clean face's reaction HfCl₄ → HfCl₃* + Cl* wasn't searched here."], "whole_molecule": {"held_by": "bonding of its Hf to an inhibitor's O, bonding of its Hf to the face's O and hydrogen bonding of its Cl to the face's H", "shortest_distances_Å": {"its Hf to an inhibitor's O": 2.31, "its Hf to the face's O": 2.47}, "height_of_its_Hf_above_the_undisturbed_layer's_highest_heavy_atom_Å": -0.3, "bader_charge_of_the_bound_molecule_e": -0.08, "binding_energy_eV": {"r²SCAN+rVV10": -1.37, "rev-vdW-DF2": -1.02, "optB88-vdW": -1.28, "HSE06-D3(BJ)": -1.41, "ωB97M-V": -1.56, "spread": "0.54 eV (39%)"}, "vibrations": "estimated", "desorption": {"log10_prefactor_per_second_at_250_C": 17.5, "log10_rate_constant_per_second": {"r²SCAN+rVV10": [1.1, 4.3, 6.4], "rev-vdW-DF2": [5.3, 7.6, 9.2], "optB88-vdW": [2.2, 5.2, 7.1], "HSE06-D3(BJ)": [0.6, 3.9, 6.0], "ωB97M-V": [-1.1, 2.5, 4.9], "spread": [6.4, 5.1, 4.3]}}}, "fastest_reaction_by_r²SCAN+rVV10_at_250_C": {"equation": "O–H* + HfCl₄ → O–HfCl₃* + HCl", "sort": "exchange of its Cl with the face's O–H", "lengths_at_its_top_Å": {"O–H, parting": 1.44, "H–Cl, forming": 1.41, "Hf–O, forming": 2.27}, "reaction_energy_with_the_by_product_in_the_gas_eV": {"r²SCAN+rVV10": -1.45, "rev-vdW-DF2": -1.21, "optB88-vdW": -1.42, "HSE06-D3(BJ)": -1.56, "ωB97M-V": -1.7, "spread": "0.49 eV (34%)"}, "desorption_barrier_of_the_by_product_eV": "The products lie under 0.1 eV higher apart than where the path ended, which may be a strained state.", "vibrations": "from the clean face and estimated", "log10_prefactor_per_second_at_250_C": 13.1}, "other_reactions": [{"equation": "[C₂H₅O]* + HfCl₄ → Cl* + [C₂H₅O]HfCl₃, where the inhibitor's group is in square brackets", "doubts": ["Some of these results are doubtful; see the notes after them."], "r²SCAN+rVV10": {"reaction_energy_with_the_by_product_in_the_gas_eV": 0.06}, "notes_on_the_results": {"doubts": ["No barrier was found.", "That nothing hinders its way from the gas is the learned potential's finding alone."]}}]}}, "comparison": {"about": "These are calculated steps on ideal slabs, and no forecast of whether or where a film grows, even where the methods agree. A rule that we built on such steps called 22 of 50 published cases of selective deposition rightly (44%), where always saying “no selectivity” gets 25. What follows comes from the same states as the rates above. The precursor's uptake is how often an empty site gains it for at least a second. Where the bound molecule stays that long, every collision is assumed to count, less any that a calculated saddle before that state turns back. Otherwise it's the collisions times the chance of its likeliest reaction that leaves its central atom there. It has a range where a product can fall back or carry that atom off, or where the whole molecule, if it ignored its neighbours, would fill most sites but leaves within a second, as the further step that uses that state up takes a second or no time. Where r²SCAN+rVV10 has a by-product leave within that second, its calculated exit is the further step, and gives no range. By our own criterion the inhibitor stays where a lone molecule takes the layer's form within 100 s at 100 Pa, and then can't return to the gas within a second. A form that loses an H to a metal, or an acidic one to a bare metallic nitride's N or a metal's adsorbed O (whose hop to the metal is assumed), stays instead unless it's over 0.2 eV uphill in free energy, with that H adsorbed or gone as H₂ at 0.1 Pa, and always where we lack the H's energy. The layer is then taken to be complete, unless heat removes one of its molecules, or takes one over the top of a scission on a metal (other than a β hydrogen's), within a second, which may only thin it, and the precursor then has no rate. Nor has it where a form that wouldn't last crosses such a top, or loses one of two fragments other than H, sooner than it returns to the gas. Otherwise, where no form stays the surface is taken to be clean, though a few molecules may still break there, and where only another form does, whose layer wasn't calculated, the precursor has no rate. A layer is full by our own cut-off on what a further molecule gains, and a missing molecule's site is as it was before the inhibitor came. Further bonds, cross-links and reactions of a molecule's leftover ligands are left out, and only a few sorts of loss were searched. A form that has given off a by-product is assumed not to return, though on a hydroxylated oxide it might, by taking a neighbouring OH's proton.", "the_inhibitor's_fate": {"Cu(111)": {"r²SCAN+rVV10": ["reacts too slowly to stay", "thins or decomposes", "thins or decomposes"], "rev-vdW-DF2": ["reacts too slowly to stay", "doesn't stay", "doesn't stay"], "optB88-vdW": ["reacts too slowly to stay", "reacts too slowly to stay", "doesn't stay"]}, "Ta₂O₅": {"r²SCAN+rVV10": ["stays", "stays", "stays"], "rev-vdW-DF2": ["stays", "stays", "stays"], "optB88-vdW": ["stays", "stays", "stays"], "HSE06-D3(BJ)": ["stays", "stays", "stays"], "ωB97M-V": ["stays", "stays", "stays"]}}, "log10_of_the_precursor's_uptake_on_Cu(111)_over_that_on_Ta₂O₅": {"without the inhibitor": {"r²SCAN+rVV10": ["-3.0 to 0.0", "-5.5 to 0.0", "-7.2 to 0.0"], "rev-vdW-DF2": ["-8.8 to 0.0", "-10.2 to 0.0", "-11.1 to -0.1"], "optB88-vdW": ["-8.1 to 0.0", "-9.6 to 0.0", "-10.6 to 0.0"], "spread": [5.8, 4.7, 3.9]}}, "at_250_C": {"the inhibitor": "By r²SCAN+rVV10, on Cu(111) the inhibitor thins or decomposes, and on Ta₂O₅ it stays. On Cu(111) the layer's form lasts only if the H that it loses is carried off. On Cu(111) heat removes a better-held molecule of the layer in about 10^-5 s (C₂H₅O* → C₂H₄O + H*, +1.2 eV). What that leaves can differ from the calculated gap. On Cu(111) H₂O removes a better-held molecule of the layer in about 10^-2 s (C₂H₅O* + H₂O → EtOH + OH*, +0.5 eV). What that leaves can differ from the calculated gap. On Ta₂O₅ H₂O removes a better-held molecule of the layer in about 10^-2 s (C₂H₅O* + H₂O → EtOH + OH*, +0.3 eV). What that leaves can differ from the calculated gap. By rev-vdW-DF2, on Cu(111) it doesn't stay. By optB88-vdW, on Cu(111) it reacts too slowly to stay.", "without the inhibitor": "By r²SCAN+rVV10, on Cu(111) the precursor is taken up by reacting (HfCl₄ → HfCl₃* + Cl*), at about 10^-1 s⁻¹, or at about 10^4 s⁻¹ if that product, which can fall back, is used up at once. On Ta₂O₅ the precursor binds by 2.2 eV and stays, and is assumed to be taken up at every collision, which is an upper limit, as any barrier on its way in is left out. Its calculated uptake is left undecided between the two by all 3 methods."}}}